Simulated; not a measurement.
{"subject": "Segregation of Cl in place of Ir to the Σ5 (310)[001] symmetric tilt boundary of IrAl (CsCl type)", "series": ["Guests in place of Ir at the Σ5 (310)[001] symmetric tilt boundary of IrAl (CsCl type), in which the guest changes", "Cl in place of Ir at the grain boundaries of IrAl (CsCl type), in which the boundary changes"], "method": "Plane-wave PAW r²SCAN, at a cutoff of 570 eV, with no spin–orbit coupling, zero-point energy or entropy. The periodic cell has 156 sites and one guest for every 0.85 nm² of the boundary, 9.0 Å from its images. Its size is fixed, and its second boundary, whose atoms are held, is 12.8 Å away. The learned potential PET-MAD proposed forms at the boundary from 31 starts. r²SCAN relaxed 4 of those forms, mostly the likeliest to be lowest. The perfect crystal, in a cell of 128 sites, was searched likewise. Throughout, the perfect crystal included, the guest replaces one Ir atom. It may prefer another sort of site, which isn't compared here. A guest beside a vacancy wasn't tried, and a large one may lie lower there. Relaxations ran to 0.015 eV/Å, looser than the program's default, on 4 k-points with a Gaussian smearing of 0.25 eV. Each energy is a single point on 26 k-points, at a smearing of 0.15 eV, with a search for lower electronic states, extrapolated to no smearing. In those the program solves a few k-points and interpolates to the rest, which isn't its default, and the search's trials take a coarser mesh. The other cells' meshes are about as dense. The other methods are such single points on r²SCAN's lowest structures, scaled to their own volume of IrAl: PBEsol (390 eV, lengths × 0.9984) and RPBE (390 eV, lengths × 1.0128). Neighbours are an element's atoms up to 1.25 times as far as its nearest. A segregation energy is a form's energy less that of the guest's lowest form in the perfect crystal, so a negative one means that the boundary binds it. The perfect crystal's lowest form was also relaxed in r²SCAN in a cell of 432 sites. That changes its lowest energy by -0.22 eV in r²SCAN, and the segregation energies count from there. PBEsol and RPBE take r²SCAN's change. Whether the guest would dissolve or precipitate isn't tested.", "known_errors": "In our tests on 6 cases in conducting compounds, twice the area moved the lowest segregation energy by 0.03 eV on average (3% of the mean size, and at most 0.05 eV), and the change in the work of separation by 0.02 eV on average (2% of the mean size, and at most 0.03 eV). Harder searches on other potentials found a form over 0.05 eV lower, in the bulk or at the boundary, in 1 of 20 random cases, and on the faces in 1 of 20. The wider cells were of NiAl, RuAl and TiN, the searches were in those, ZrN and TaN, and neither had a silicide or an antisite. Perfect IrAl is barely stable against vacancies, and in r²SCAN slightly unstable. ", "lab_check": "Too few measurements could be compared to pass or fail our segregation energies in conducting compounds. Against the only one, a loosely measured free energy in NiAl, r²SCAN bound the guest too strongly, by 438% of the measured size.", "clean_boundary": {"method": "r²SCAN", "crystal": "CsCl type", "sigma": 5, "disorientation_deg": 36.87, "energy_J_m2": 1.369, "excess_volume_A": 0.5, "work_of_separation_J_m2": 3.67, "roomiest_hole_radius_A": 2.25, "roomiest_hole_radius_in_the_bulk_A": 1.67, "repeat_in_coincidence_cells": 1, "found_by": "A search of 1,011 trials on interatomic potentials, ranked by the learned PET-MAD, varied the grains' slide, the boundary's number of atoms and its repeat, at the crystal's composition. r²SCAN relaxed the lowest candidates, and this is the lowest of those that ended soundly, or the simplest that ties with it."}, "in_the_perfect_crystal": [{"form": "in place of Ir", "r²SCAN": {"site_without_the_guest": {"neighbours": "8 Al at a mean 2.59 Å and 6 Ir at a mean 2.99 Å", "Voronoi_volume_A3": 13.4}, "guest_off_that_site_A": 0.65, "guest_to_neighbours_A": {"Al": [2.35, 2.36, 2.39, 2.4, 2.92, 2.93], "Ir": [2.47]}, "guest_Voronoi_volume_A3": 13.5, "largest_move_of_the_host_A": 0.12, "guest_Bader_charge_e": -1.1}}], "at_the_boundary": [{"form": "in place of Ir, 0.8 Å from the plane", "such_places_per_nm2": 7.06, "r²SCAN": {"site_without_the_guest": {"neighbours": "6 Al at a mean 2.58 Å and 5 Ir at a mean 2.88 Å", "Voronoi_volume_A3": 14.6}, "guest_off_that_site_A": 1.0, "guest_to_neighbours_A": {"Ir": [2.32, 2.6], "Al": [2.34, 2.34]}, "guest_Voronoi_volume_A3": 16.3, "largest_move_of_the_host_A": 0.29, "guest_Bader_charge_e": -0.82, "segregation_energy_eV": -2.03}}, {"form": "in place of Ir, 1.2 Å from the plane", "such_places_per_nm2": 7.06, "r²SCAN": {"site_without_the_guest": {"neighbours": "8 Al at a mean 2.62 Å and 5 Ir at a mean 2.99 Å", "Voronoi_volume_A3": 14.1}, "guest_off_that_site_A": 1.28, "guest_to_neighbours_A": {"Al": [2.22, 2.23], "Ir": [2.44]}, "guest_Voronoi_volume_A3": 16.6, "largest_move_of_the_host_A": 0.49, "guest_Bader_charge_e": -0.99, "segregation_energy_eV": -1.98}}, {"form": "in place of Ir, on the plane (the roomiest site)", "such_places_per_nm2": 3.53, "r²SCAN": {"site_without_the_guest": {"neighbours": "8 Al at a mean 2.67 Å and 6 Ir at a mean 3.16 Å", "Voronoi_volume_A3": 15.3}, "guest_off_that_site_A": 1.19, "guest_to_neighbours_A": {"Ir": [2.38, 2.38], "Al": [2.61, 2.61, 2.62, 2.62]}, "guest_Voronoi_volume_A3": 17.1, "largest_move_of_the_host_A": 0.15, "guest_Bader_charge_e": -0.76, "segregation_energy_eV": -1.72}}, {"form": "in place of Ir, 3.0 Å from the plane (the tightest site)", "such_places_per_nm2": 7.06, "r²SCAN": {"site_without_the_guest": {"neighbours": "8 Al at a mean 2.60 Å and 6 Ir at a mean 3.02 Å", "Voronoi_volume_A3": 13.6}, "guest_off_that_site_A": 0.8, "guest_to_neighbours_A": {"Al": [2.36, 2.36, 2.56, 2.57, 2.76, 2.77], "Ir": [2.4]}, "guest_Voronoi_volume_A3": 14.2, "largest_move_of_the_host_A": 0.27, "guest_Bader_charge_e": -1.03, "segregation_energy_eV": -0.35}}], "lowest_form": {"segregation_energy_eV": {"r²SCAN": -2.03, "PBEsol": -1.76, "RPBE": -1.72}, "agreement": "The methods agree on the sign. In r²SCAN, PBEsol and RPBE the boundary binds the guest. They span 0.31 eV, or 15% of the largest."}, "cohesion": {"method": "The cell is parted at the weakest cut that was found for the clean boundary (others may be as weak) by 13 Å of vacuum, with a dipole correction, and relaxed. The change in the work of separation is the guest's energy on the faces less that in its lowest form at the boundary (Rice and Wang's measure), so a positive one strengthens it and a negative one embrittles it. This is ideal brittle parting, with no plasticity, and it matters only as far as the guest gathers there. r²SCAN relaxed 6 of the potential's forms on the faces.", "lab_check": "Too few measurements could be compared to pass or fail our changes to cohesion in conducting compounds. r²SCAN had the right sign for 0 of 2 guests that mechanical tests find to strengthen NiAl's boundaries, or for 2 of 2 with the guest left where the cut finds it. No other compound was checked.", "with_the_guest_in_its_lowest_form_on_or_just_under_either_face": {"form": "1.4 Å beyond the outermost plane of a face that ends in Al, with one Ir site left empty 3.0 Å away", "r²SCAN": {"site_without_the_guest": {"neighbours": "6 Al at a mean 2.53 Å and 5 Ir at a mean 3.00 Å"}, "guest_off_that_site_A": 3.05, "guest_to_neighbours_A": {"Al": [2.35, 2.36]}, "largest_move_of_the_host_A": 0.14, "guest_Bader_charge_e": -0.9, "change_in_work_function_eV": 0.12, "segregation_energy_eV": -5.84}, "change_in_work_of_separation_eV_per_guest": {"r²SCAN": -3.82, "PBEsol": -3.43, "RPBE": -3.79}, "at_this_coverage": {"r²SCAN": {"J_m2": -0.72, "percent_of_the_clean_work": -19.6}}, "agreement": "The methods agree on the sign. In r²SCAN, PBEsol and RPBE it lowers the work of separation of the boundary. They span 0.39 eV, or 10% of the largest."}, "with_the_guest_left_where_that_cut_finds_it": {"form": "1.4 Å beyond the outermost plane of a face that ends in Al, with one Ir site left empty 3.1 Å away", "r²SCAN": {"site_without_the_guest": {"neighbours": "6 Al at a mean 2.53 Å and 5 Ir at a mean 3.00 Å"}, "guest_off_that_site_A": 3.07, "guest_to_neighbours_A": {"Al": [2.35, 2.36]}, "largest_move_of_the_host_A": 0.14, "guest_Bader_charge_e": -0.9, "change_in_work_function_eV": 0.12, "segregation_energy_eV": -5.8}, "change_in_work_of_separation_eV_per_guest": {"r²SCAN": -3.77, "PBEsol": -3.39, "RPBE": -3.75}, "at_this_coverage": {"r²SCAN": {"J_m2": -0.71, "percent_of_the_clean_work": -19.4}}, "agreement": "The methods agree on the sign. In r²SCAN, PBEsol and RPBE it lowers the work of this parting, which isn't the easiest. They span 0.38 eV, or 10% of the largest."}}, "structure": {"about": "The lowest form at the boundary, relaxed in r²SCAN, in Å, from the guest outwards. The boundary is normal to z.", "cell": [[8.981, 0.0, 0.0], [0.0, 9.467, 0.0], [0.0, 0.0, 25.613]], "atoms": "Cl 0.00 0.00 0.00; Ir 0.00 0.97 2.10; Al -1.60 -1.11 -1.29; Al 1.61 -1.11 -1.29; Ir 0.00 -2.47 0.80; Al -1.43 1.68 -2.24; Al 1.43 1.68 -2.24; Ir -3.01 0.86 -0.54; Ir 3.01 0.86 -0.54; Al -1.46 2.74 0.76; Al 1.46 2.74 0.76; Al -1.50 -1.07 2.72; Al 1.50 -1.07 2.72; Ir 0.00 -0.18 -3.31; Ir -2.96 0.89 2.03; Ir 2.96 0.89 2.03; Ir 0.00 -2.93 -2.29; Ir -2.99 -2.18 0.75; Ir 2.99 -2.18 0.76; Ir 0.00 3.60 -1.33; Al -1.52 -3.97 -0.55; Al 1.52 -3.97 -0.55; Ir -2.99 -0.20 -3.30; Ir 3.00 -0.20 -3.30; Al -1.51 1.76 3.89; Al 1.51 1.76 3.89; Ir 0.00 3.66 2.94; Al -1.51 -3.96 2.08; Al 1.51 -3.97 2.08; Al -4.49 -1.09 -1.19; Ir 0.00 -0.17 4.82; Ir 0.00 -2.94 3.84; Ir -3.01 -3.00 -2.34; Ir 3.01 -3.00 -2.34; Ir -2.99 3.60 -1.33; Ir 2.99 3.60 -1.33; Al -1.48 -2.07 -4.23; Al 1.49 -2.07 -4.23; Ir 0.00 2.64 -4.23; Al -4.49 2.73 0.79; Al -4.49 -1.04 2.68; Al -4.49 1.70 -2.34; Al -1.49 0.73 -5.16; Al 1.49 0.73 -5.16; Ir 3.00 3.65 2.88; Ir -3.00 3.65 2.88; Ir -2.99 -0.17 4.81; Ir 2.99 -0.17 4.81; Ir -3.00 -2.94 3.85; Ir 3.00 -2.94 3.85; Al -1.49 4.53 -3.23; Al 1.49 4.53 -3.23; Ir -2.98 2.64 -4.22; Ir 2.98 2.64 -4.22; Al -4.49 -3.95 -0.53; Al 4.49 1.72 3.84; Al -1.49 -2.04 5.75; Al 1.49 -2.04 5.75; Ir 0.00 -1.18 -6.18; Al 4.49 -3.90 2.07; Ir 0.00 2.67 5.79; Ir 0.00 -3.99 -5.14; Al -4.49 -2.06 -4.23; Al 1.50 4.56 4.78; Al -1.50 4.57 4.78; Al -4.49 0.74 -5.16; Al -1.50 0.76 6.69; Al 1.50 0.76 6.69; Ir 2.99 -1.17 -6.14; Ir -2.99 -1.17 -6.15; Ir -3.00 2.67 5.77; Ir 3.00 2.67 5.77; Al -4.49 4.50 -3.24; Ir -2.99 -3.99 -5.14; Ir 2.99 -3.99 -5.14; Ir 0.00 1.67 -7.05; Al 1.50 3.58 -6.12; Al -1.49 3.58 -6.12; Al -4.49 -2.04 5.75; Ir 0.00 -1.14 7.67; Ir 0.00 -3.96 6.67; Ir -2.99 1.67 -7.05; Ir 2.99 1.67 -7.05; Al -1.50 -3.09 -7.06; Al 1.50 -3.09 -7.06; Al 4.49 4.56 4.77; Al 4.49 0.75 6.69; Al -1.50 -0.21 -8.05; Al 1.50 -0.21 -8.05; Ir 2.99 -1.15 7.67; Ir -2.99 -1.15 7.67; Ir 2.99 -3.96 6.67; Ir -2.99 -3.96 6.68; Al -4.49 3.58 -6.11; Al 1.50 3.60 7.67; Al -1.50 3.60 7.67; Ir 0.00 1.68 8.59; Al -4.49 -3.09 -7.06; Ir 0.00 4.51 -7.99; Al -4.49 -0.21 -8.05; Ir 0.00 -2.19 -8.98; Al 1.50 -3.06 8.59; Al -1.50 -3.06 8.59; Ir 2.99 1.69 8.58; Ir -2.99 1.69 8.58; Al 1.50 2.61 -8.96; Al -1.50 2.61 -8.96; Al 4.49 3.60 7.67; Ir 2.99 4.51 -7.99; Ir -2.99 4.52 -7.99; Al 1.50 -0.20 9.58; Ir 2.99 -2.18 -8.96; Al -1.50 -0.20 9.58; Ir -2.99 -2.18 -8.96; Ir 0.00 0.69 -9.95; Al 4.49 -3.06 8.59; Al -4.49 2.61 -8.96; Ir -2.99 0.69 -9.95; Ir 3.00 0.69 -9.95; Ir 0.00 4.53 9.53; Al 4.49 -0.20 9.58; Ir 0.00 -2.17 10.49; Al 1.50 -1.21 -10.74; Al -1.50 -1.21 -10.74; Al 1.50 2.62 10.49; Al -1.50 2.62 10.49; Ir 2.99 4.53 9.53; Ir -2.99 4.53 9.53; Al 1.50 -4.06 -10.08; Al -1.50 -4.06 -10.08; Ir 2.99 -2.17 10.49; Ir -2.99 -2.17 10.49; Ir 0.00 3.48 -10.75; Ir 0.00 0.70 11.48; Ir 2.99 3.48 -10.75; Ir -2.99 3.48 -10.75; Al 4.49 -1.21 -10.74; Al 4.49 2.62 10.49; Al 4.49 -4.06 -10.08; Ir -2.99 0.70 11.48; Ir 2.99 0.70 11.48; Al 1.50 1.62 -12.04; Al -1.50 1.62 -12.04; Al 1.50 -4.06 11.62; Al -1.50 -4.06 11.62; Ir 0.00 -2.95 -12.04; Al 1.50 -1.21 12.27; Al -1.50 -1.21 12.27; Ir 2.99 -2.95 -12.04; Ir -2.99 -2.95 -12.04; Ir 0.00 3.48 12.28; Al 4.49 1.62 -12.04; Al 4.49 -4.06 11.62; Ir 2.99 3.48 12.28; Ir -2.99 3.48 12.28; Al 4.49 -1.21 12.27"}, "run_times": ["relaxations with the learned potential PET-MAD, which propose the guest's sites, 3 runs (128 to 156 atoms): 63 to 269 s each on 16 vCPUs (AMD EPYC).", "r²SCAN relaxation, 10 runs (128 to 156 atoms): 104 to 466 s each on 8 vCPUs (AMD EPYC).", "r²SCAN single point, with a search for lower electronic states, in the DFT code, 5 runs (128 to 156 atoms): 34 to 75 s each on one H200.", "r²SCAN single point, with a search for lower electronic states, in the DFT code, 6 runs (128 to 156 atoms): 322 to 1,108 s each on 16 vCPUs (AMD EPYC, Intel Xeon).", "PBEsol stresses of the perfect crystal, for its lattice, in the DFT code (2 atoms): 8 s on 16 vCPUs (AMD EPYC).", "PBEsol single point, with a search for lower electronic states, in the DFT code, 3 runs (128 to 156 atoms): 81 to 396 s each on 16 vCPUs (AMD EPYC).", "PBEsol single point, with a search for lower electronic states, in the DFT code, 3 runs (128 to 156 atoms): 23 to 39 s each on one H200.", "RPBE stresses of the perfect crystal, for its lattice, in the DFT code (2 atoms): 8 s on 16 vCPUs (AMD EPYC).", "RPBE single point, with a search for lower electronic states, in the DFT code, 3 runs (128 to 156 atoms): 83 to 420 s each on 16 vCPUs (AMD EPYC).", "RPBE single point, with a search for lower electronic states, in the DFT code, 4 runs (128 to 156 atoms): 19 to 35 s each on one H200.", "r²SCAN relaxation, 7 runs (156 atoms): 204 to 1,039 s each on 16 vCPUs (AMD EPYC).", "r²SCAN relaxation (156 atoms): 17 s on one H200.", "PBEsol single point, with a search for lower electronic states, in the DFT code (156 atoms): 37 s on one H100.", "r²SCAN single point, with a search for lower electronic states, in the DFT code, 3 runs (128 to 432 atoms): 48 to 110 s each on one H100.", "r²SCAN relaxation (432 atoms): 25 s on one H100."]}